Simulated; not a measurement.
{"formula": "SrFe2As2", "space_group": "I4/mmm", "property": "plasma frequency and Fermi velocity", "method": {"name": "r²SCAN", "program": "The DFT code and BoltzTraP2 26.3.1", "known_error": "In our tests on 28 metals, its plasma frequencies missed the measured ones by 13% in the median and were mostly too high, most of all in the magnets Fe and FeSn, at 1.7 and 2.6 times the measured."}, "notes": ["BoltzTraP2 interpolated the bands from 469 irreducible k-points. The sums over the Fermi surface are at 300 K, without spin–orbit coupling, averaged over magnetic domains. The plasma frequency is Drude's, unscreened. All electrons are taken to have one mean free path λ, which isn't calculated. Correlations that make electrons heavier are left out.", "These are the figures of the magnetic order that is given, and can change much with that order.", "The remaining notes are on the crystal's structure and ground state.", "In square sheets of Fe in tetrahedra, r²SCAN gives moments that are too large, and often a gap. Real crystals with such sheets are mostly metals, with smaller moments or, as in FeSe and LiFeAs, no magnetic order.", "r²SCAN can give a metal moments that are too large, or that the real one lacks, and can choose the wrong order."], "caution": "Some of these results are doubtful; see the notes after them.", "structure": {"cell": {"a": 3.972, "c": 12.664}, "sites": [["Sr", "2a", 0, 0, 0], ["Fe", "4d", 0, 0.5, 0.25], ["As", "4e", 0, 0, 0.3611]], "relaxed_in": "r²SCAN", "starting_structure": "a measured one from the Crystallography Open Database"}, "values": {"plasma_frequency_eV": 0.98, "rms_fermi_velocity_1e5_m_per_s": 2.93, "resistivity_times_mean_free_path_1e-16_ohm_m2": 160, "lowest_plasma_frequency_eV": 0.96, "highest_plasma_frequency_eV": 1.01, "resistivity_times_mean_free_path_along_best_axis_1e-16_ohm_m2": 149, "resistivity_times_mean_free_path_along_worst_axis_1e-16_ohm_m2": 187}, "measured": ["The measured plasma energy is 2.16 eV, in the basal plane, for the total of two Drude terms, at 300 K, by spectroscopic ellipsometry, on a single crystal (Charnukha et al., arXiv:1402.0325, 2014).", "Measured: plasma energy 1.72 eV (in the basal plane, optical reflectivity).", "Measured: plasma energy 2.16 eV (single crystal, in the basal plane, 300 K, ellipsometry).", "Measured: plasma energy 1.5 eV (single crystal, in the basal plane, low-frequency Drude component, above the spin density wave transition, approximate, optical reflectance)."], "ground_state": {"method": "r²SCAN", "program": "dft", "energy_above_hull_meV_per_atom": 0, "magnetic_order": "antiferromagnetic"}, "notes_on_the_results": {"notes": ["The plasma frequency is 0.96 eV in the ab plane and 1.01 along c, with a root mean square of 0.98.", "The resistivity times λ is 149 × 10⁻¹⁶ Ω m² in the ab plane and 187 along c, with a harmonic mean of 160.", "In this method it has few carriers, whose number rests on a slight overlap of the bands, so these figures are only rough.", "The remaining notes are on the crystal's structure and ground state.", "In its magnetic order, a distortion strains the crystal by up to 2.1%, which is averaged out in the structure that is given."]}, "run_times": {"this_property": ["r²SCAN single point with band energies, 5 runs (10 atoms, 512 k-points, spin-polarised): from 46 s (bands at 80 k-points) to 84 s (bands at 320 k-points) on 16 vCPUs, summing to 4.9 min.", "BoltzTraP2, band interpolation and Boltzmann transport, 3 runs (10 atoms, 8 bands): from 4 s (80 irreducible k-points) to 5 s (469 irreducible k-points) on 4 vCPUs (AMD EPYC), summing to 13 s.", "Together these used 79 vCPU-minutes."]}}